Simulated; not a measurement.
{"fragment": "Ni(PF3)3", "formula": "NiP3F9", "covered_by": "Al(CH3)*, 8 in the cell, or 4.9 a nm²", "face": "NiAl(110)", "about": "Part of a network of reactions for the thermal atomic layer deposition of NiAl on itself. The slab was cut from the crystal at rev-vdW-DF2's lattice (a = 2.881 Å), and is 6.2 Å thick, with its lowest 50% of atoms held and Al and Ni outermost. In rev-vdW-DF2 it had the lowest surface energy of 8 endings of 5 low-index faces that aren't polar, each in its smallest cell, at chemical potentials midway between those of the film's equilibria with its two neighbouring solids. In rev-vdW-DF2's tests of this slab with Cl, CO and an adatom, a finer k-mesh than the energies' moved an energy of adsorption by up to 0.02 eV (1.2%), a wider cell (where the site was the same) by 0.01 eV (1.1%), and more held layers by 0.04 eV (2.9%), where the percentages are of those energies' mean size.", "method": "Plane-wave PAW DFT in our DFT code. rev-vdW-DF2 made the structures and vibrations, from starts that learned potentials proposed, and r²SCAN+rVV10, optB88-vdW and RPBE are single points on those structures. optB88-vdW is close kin to rev-vdW-DF2, so their agreement shows little. RPBE has no dispersion, so it binds large fragments too weakly, to the slab and to each other. A star marks what is adsorbed. Energies are electronic, with no zero-point energy unless they say so. PET-MAD ran with D3 dispersion. The slab is Al56Ni56, with its lowest 56 atoms held, in a cell of 1.64 nm² by 25 Å, with a dipole correction. Its k-mesh is 2×2 shifted for structures and 3×3 for energies, which are extrapolated from a Gaussian smearing of 0.2 eV. Each energy had a search for lower electronic states. rev-vdW-DF2's also tested for a magnet, and the other methods have spin only where it found one. In a bond or a structure the slab's atoms are marked (s) and the layer's (l), and z is from the slab's highest atom under the layer alone. Atoms count as bonded within 1.22 times the sum of their covalent radii plus 0.1 Å, and hollows of different stacking aren't told apart. Wavenumbers are with the slab held still, so by the reduced mass the stretch of a bond to one of its atoms is too low, by up to about half where that atom is much the lighter. The layer is held still too, so the stretch of a heavy atom's bond to one of its light atoms can be several times too low. The layer's copies are spectators, and whatever the equation names is added to them. Every structure has that same count, which stay whole on the slab but are arranged anew, and its energy is taken against the layer alone, as its own search arranged it, which needn't be the lowest way. What is added can squeeze the spectators into the rest of a small cell, which can cost more than on a wide face at this coverage. Only a metal atom that is added, bare or in a complex, may bond to spectators, and not if one of its ligands is their like. Any other bond to one counts as another species, and so as another step. Whether such a layer would form, or last at a process's temperature, isn't tested here.", "the_layer_alone_in_rev-vdW-DF2": {"copies_by_their_bonds": {"Al to 2 Al and 2 Ni": 8}}, "known_errors": ["Against 9 binding energies of H, O and small molecules on Ru, Rh and Ir, derived from measurements, the mean absolute error was 0.33 eV (29% of the mean size) in rev-vdW-DF2, 0.49 (43%) in r²SCAN+rVV10, 0.33 (29%) in optB88-vdW and 0.29 (25%) in RPBE. In rev-vdW-DF2, all of them were too strong. RPBE's error is mostly that of NH₃ and two alkanes, which it binds too weakly or not at all. In rev-vdW-DF2, 7 differences between them of over 0.2 eV (0.61 on average) were 25% off, and 100% had the right sign. So rev-vdW-DF2 missed our pass mark (0.2 eV and 25%, with differences under 50% off and 85% right in sign). Trends between faces are barely tested. No measured case had a halogen, a precursor or a large ligand, or was on Mo or a compound.", "In all 26 whole reactions that were checked against tabulated enthalpies (of metal halides, carbonyls and RuO₄), all four methods put the way from the gaseous precursor to the film too far uphill, by a mean 1.6 to 1.9 eV a molecule (47% to 57% of the mean size). Their spread doesn't show this error, and how it's shared among the steps is unknown.", "That check is of clean faces. Among spectators only two values were checked, water's binding among O on Ru and CO's barrier to burning among O on Rh (with 0.44 of a layer, against the measured 0.5), and the mean absolute error was 0.18 eV (20% of the mean size) in rev-vdW-DF2, 0.33 (37%) in r²SCAN+rVV10, 0.18 (21%) in optB88-vdW and 0.27 (30%) in RPBE. These are too few for a pass.", "A lower arrangement may exist. A fragment that is no step's reactant has seldom had such a start.", "Of 161 random states and tops on covered faces, a search twice as long from another seed found one lower by over 0.1 eV for 29 (18%), by 1.12 eV at most, and only a higher one for 25. It found one for 1 of the 2 that had none.", "In 14 random cases with no spin in the narrower cells, VASP's r²SCAN+rVV10 gave the saddles' heights over their two ends within 0.008 eV of this program's on average (1.0% of their mean size), and 0.04 eV at worst."], "search": "The learned potential PET-MAD relaxed 70 starts, and then 32 changes to the lowest. Some were set aside, as it bonded to a spectator (27 starts). Another learned potential relaxed the lowest again. DFT relaxed 4 of the proposed structures.", "reaction": "Ni(solid) + 9 HF(g) + 3 PH3(g) → Ni(PF3)3* + 9 H2(g)", "its_energy_eV": {"covered": {"rev-vdW-DF2": -6.68, "r²SCAN+rVV10": -7.45, "optB88-vdW": -7.31, "RPBE": -2.82, "range": "4.63 eV, 76% of their mean size (0.77 eV without RPBE)", "signs": "agree"}, "clean": {"rev-vdW-DF2": -6.72, "r²SCAN+rVV10": -7.45, "optB88-vdW": -7.22, "RPBE": -4.04}}, "rise_from_the_clean_face_eV": {"rev-vdW-DF2": 0.04, "r²SCAN+rVV10": 0.0, "optB88-vdW": -0.1, "RPBE": 1.23, "range": "1.33 eV, 388% of their mean size (0.14 eV without RPBE)", "signs": "differ"}, "in_rev-vdW-DF2": {"bonded": "Ni to 1 Al and 1 Ni", "bonded_on_the_clean_face": "Ni to 1 Al and 2 Ni", "bonds_to_the_slab_Å": {"Ni1–Al(s)": [2.57], "Ni1–Ni(s)": [2.68]}, "own_bonds_Å": {"Ni1–P3": 2.08, "F2–P3": 1.6, "P3–F4": 1.6, "P3–F5": 1.59, "Ni1–P7": 2.1, "F6–P7": 1.59, "P7–F8": 1.59, "P7–F9": 1.59, "Ni1–P11": 2.09, "F10–P11": 1.59, "P11–F12": 1.59, "P11–F13": 1.61}, "bader_charge_e": -0.72, "bader_charges_e": {"Ni1": -0.2, "F2": -0.84, "P3": 2.26, "F4": -0.79, "F5": -0.83, "F6": -0.82, "P7": 2.29, "F8": -0.82, "F9": -0.79, "F10": -0.79, "P11": 2.26, "F12": -0.82, "F13": -0.84}, "work_function_eV": {"the_layer_alone": 4.13, "with_it": 4.5}, "wavenumbers_cm-1": "33 39 44 58 65 71 73 74 80 86 102 107 157 171 173 206 207 213 277 283 295 320 331 342 351 361 367 476 479 488 728 745 758 765 772 782 790 799 825", "to_the_nearest_spectators_Å": ["F13–Al(l) 2.95", "F2–Al(l) 3.09", "F2–Al(l) 3.20"], "structure_Å": "Ni1 0.00 0.00 2.09; F2 -2.20 -2.34 2.82; P3 -1.68 -0.83 3.00; F4 -1.58 -0.93 4.58; F5 -3.09 -0.10 2.99; F6 2.33 -2.27 2.84; P7 1.66 -0.85 3.06; F8 3.01 0.00 3.10; F9 1.49 -1.00 4.63; F10 0.21 1.78 4.64; P11 -0.11 1.84 3.08; F12 -1.54 2.53 3.22; F13 0.74 3.18 2.83; Al(s) 0.65 -1.29 -0.04; Ni(s) 0.59 1.22 -0.22; Al(l) -0.85 5.41 1.74; Al(l) -0.30 -4.53 1.73; Al(l) -5.16 -2.76 1.70"}, "run_times": ["a search for a fragment's layers with the learned potential PET-MAD (212 atoms): 3,991 s on 16 vCPUs (AMD EPYC).", "anneals by molecular dynamics, and relaxations with a learned potential, and not DFT (152 atoms): 133 s on one shared H100.", "relaxations with a learned potential, and not DFT, 2 runs (152 to 165 atoms): 2 to 3 s each on one shared H100.", "rev-vdW-DF2 relaxation of a slab in our DFT code, 8 runs (152 to 165 atoms): 298 to 1,719 s each on 16 vCPUs (AMD EPYC, Intel Xeon).", "rev-vdW-DF2 single point on a slab in our DFT code, with a search for lower electronic states, 3 runs (152 to 165 atoms): 117 to 657 s each on 16 vCPUs (AMD EPYC, Intel Xeon).", "a search for a fragment's poses with the learned potential PET-MAD (125 atoms): 1,897 s on 16 vCPUs (AMD EPYC).", "a search for a fragment's poses among spectators with the learned potential PET-MAD (165 atoms): 1,105 s on 16 vCPUs (Intel Xeon).", "r²SCAN+rVV10 single point on a slab in our DFT code, with a search for lower electronic states, 2 runs (152 to 165 atoms): 242 to 254 s each on 16 vCPUs (AMD EPYC).", "optB88-vdW single point on a slab in our DFT code, with a search for lower electronic states, 2 runs (152 to 165 atoms): 187 to 279 s each on 16 vCPUs (Intel Xeon).", "RPBE single point on a slab in our DFT code, with a search for lower electronic states, 2 runs (152 to 165 atoms): 82 to 98 s each on 16 vCPUs (AMD EPYC, Intel Xeon).", "rev-vdW-DF2 force constants of an adsorbate by finite differences in our DFT code, 3 runs (165 atoms): 890 to 2,266 s each on 16 vCPUs (AMD EPYC, Intel Xeon)."]}